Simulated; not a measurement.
{"formula": "EuCrGeO5", "space_group": "Pbam", "property": "relaxed structure and formation energy", "method": {"name": "r²SCAN+U (U = 1 eV on Cr)", "program": "dft", "known_error": "On oxides and halides with a U in our tests, it missed measured formation enthalpies by 0.03 eV per atom and volumes by 1% on average. Its competing phases and elements may have used any of our builds. Put on one zero, their energies agreed within 0.13 meV per atom in nine of ten, but about one magnetic run in fifty ended in another state."}, "notes": ["A learned potential took the relaxation's first steps, and DFT finished it. No distortion of lower symmetry was looked for, except any that an order of spins or orbitals brings, so the crystal may be unstable against one.", "The hull is built from a list of measured and predicted phases of these elements, in the same method. Most of those were relaxed by a learned potential and then loosely by DFT, which in a few left the potential's cell as it was.", "The energies of the metals with a U, and of O₂, F₂ and Cl₂, each have a shift that is fitted to measured formation enthalpies.", "A label such as O1 counts that element's sites, in the structure's order.", "Our list of phases has no other structure of this formula, so none was compared.", "r²SCAN puts Eu's filled 4f levels too high, which narrows the gap of a compound of divalent Eu or closes it, and its volume can be 5% too small. It also binds trivalent Eu too weakly, by about 0.6 eV for each Eu atom beyond its usual error, in our test against measurement.", "Its gap is called direct or indirect in the zone of the magnetic cell, which is twice as large as the crystal's primitive cell and folds its bands.", "Beside the open 4f shell of trivalent Ce, Eu or Yb, the gap in r²SCAN+U usually opens at the 4f levels, and was 4 to 8 times too narrow in our tests on five oxides.", "r²SCAN+U can choose the wrong magnetic order, or give one to a crystal that really has none."], "caution": "Some of these results are doubtful; see the notes after them.", "values": {"formation_energy_eV_per_atom": -2.562, "energy_above_hull_meV_per_atom": 0, "band_gap_eV": 0.2, "gap_is_direct": true, "least_direct_gap_eV": 0.2, "density_g_per_cm3": 6.5, "volume_Å3_per_atom": 11.39, "magnetic_order": "antiferromagnetic", "kind_of_order_is_decided_in_this_method": true, "net_moment_μB_per_formula_unit": 0.0, "dimensions_of_bonding": 3, "is_polar": false, "nearest_neighbours_Å": {"Ge–O": 1.77, "Cr–O": 1.94, "Eu–O": 2.31}, "neighbours": {"Eu": "8 O at 2.31 to 2.57 Å", "Cr": "6 O (2 at 1.94, 2 at 1.97 and 2 at 1.99 Å) [CrO₆ octahedron, angles 82 to 95°]", "Ge": "5 O (1 at 1.77, 2 at 1.83 and 2 at 1.90 Å) [GeO₅ square pyramid]", "O1": "2 Ge at 1.90 Å (102° apart) and 2 Eu at 2.49 Å", "O2": "2 Cr at 1.94 Å (98° apart) and 2 Eu at 2.31 and 2.41 Å", "O3": "1 Ge at 1.77 Å and 2 Cr at 1.97 Å", "O4": "1 Ge at 1.83 Å, 1 Cr at 1.99 Å (Ge–O–Cr 129°) and 2 Eu at 2.41 and 2.57 Å"}, "shortest_distances_of_other_pairs_Å": {"Cr–Cr": 2.82, "Ge–Ge": 2.95, "Eu–Cr": 3.33, "Cr–Ge": 3.44, "Eu–Ge": 3.48, "Eu–Eu": 3.67}, "lowest_mixture_of_other_formulas": [{"formula": "Eu2Ge2O7", "space_group": "Fd-3m", "share_of_atoms": 0.688, "formation_energy_eV_per_atom": -2.609, "structure_is_by_analogy": true}, {"formula": "Cr2O3", "space_group": "R-3c", "share_of_atoms": 0.312, "formation_energy_eV_per_atom": -2.375, "structure_is_from": "the Materials Project"}], "energy_above_that_mixture_meV_per_atom": -26}, "measured": ["Measured at an unlisted temperature: a = 7.439 Å, b = 8.480 Å and c = 5.717 Å (Shpanchenko et al., Journal of Solid State Chemistry 181, 2433, 2008; COD 1544382). The relaxed volume is 1.1% larger. In the measured cell, the relaxed fractional coordinates put every atom within 0.05 Å of its measured place.", "Measured: volume 11.27 Å³/atom (diffraction)."], "structure": {"cell": {"a": 7.465, "b": 8.489, "c": 5.753}, "sites": [["Eu", "4g", 0.1477, 0.3272, 0], ["Cr", "4e", 0, 0, 0.255], ["Ge", "4h", 0.1123, 0.6429, 0.5], ["O", "4f", 0, 0.5, 0.2914], ["O", "4g", 0.1591, 0.0552, 0], ["O", "4h", 0.1643, 0.0736, 0.5], ["O", "8i", 0.1031, 0.7843, 0.2594]], "relaxed_in": "r²SCAN+U (U = 1 eV on Cr)", "before_relaxation": {"source": "a measured one from the Crystallography Open Database", "space_group": "Pbam", "cell": {"a": 7.439, "b": 8.48, "c": 5.717}, "sites": [["Eu", "4g", 0.1448, 0.3261, 0], ["Cr", "4e", 0, 0, 0.2568], ["Ge", "4h", 0.1135, 0.6429, 0.5], ["O", "4f", 0, 0.5, 0.2993], ["O", "4g", 0.1634, 0.0537, 0], ["O", "4h", 0.1578, 0.0748, 0.5], ["O", "8i", 0.1001, 0.782, 0.2601]]}}, "notes_on_the_results": {"notes": ["Through its 8 O, Eu shares edges with 3 Eu, 4 Cr and 2 Ge, and corners with 2 Eu and 4 Ge. Through its 6 O, Cr shares edges with 4 Eu and 2 Cr, and corners with 4 Ge. Through its 5 O, Ge shares edges with 2 Eu and 1 Ge, and corners with 4 Eu and 4 Cr.", "The formation energy is relative to distorted bcc Eu (antiferromagnetic in r²SCAN), Cr's fitted energy, diamond Ge and O₂'s fitted energy.", "The relaxed crystal is itself among the listed phases, and the Materials Project or the COD lists a sample in its space group.", "Its Eu has a moment of about 6 μB, which marks it as trivalent, or nearly so. The real trivalent ion has no moment in its ground state, since its orbital moment, which is left out here, cancels its spin. r²SCAN+U also puts its one empty majority-spin 4f level at or just above the Fermi level, which closes any real gap or makes it far too narrow.", "Occupations of the d shells' natural orbitals, out of 1 for each spin, with U = 1 eV on Cr: Cr, majority 0.97, 0.94, 0.93, 0.32 × 2 and minority 0.26, 0.25, 0.11, 0.10 × 2.", "The electrons with a U may settle in several states, and this is the lowest that a search found in this cell."]}, "run_times": {"relaxation_and_ground_state": ["The learned potential PET-OMat, first guess at the structure, which DFT may not use (32 atoms): 8 s on 4 vCPUs (AMD EPYC).", "r²SCAN+U single point, 2 runs (32 atoms, 24 k-points, spin-polarised): 40 to 55 s each on 4 vCPUs (AMD EPYC).", "r²SCAN+U single point, 53 runs (spin-polarised): from 15 s (32 atoms, 48 k-points, light settings) to 1.8 min (64 atoms, 64 k-points) on 16 vCPUs, summing to 31 min.", "r²SCAN+U search for the lowest filling of the orbitals, 2 runs (spin-polarised, light settings): 77 s (64 atoms, 4 k-points) and 10 min (32 atoms, 8 k-points) on 4 vCPUs (AMD EPYC).", "r²SCAN+U relaxation, 7 runs (spin-polarised): from 48 s (32 atoms, 48 k-points, 6 steps) to 3.0 min (64 atoms, 24 k-points, 6 steps) on 16 vCPUs (AMD EPYC), summing to 12 min.", "r²SCAN+U single point with band energies, 2 runs (64 atoms, 64 k-points, spin-polarised): 92 s (bands at 18 k-points) and 3.0 min (bands at 74 k-points) on 16 vCPUs (AMD EPYC).", "Together these used 14 vCPU-hours."]}}